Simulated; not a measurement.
{"formula": "ZnSnP2", "space_group": "I-42d", "property": "relaxed structure and ground state", "method": {"name": "PBE", "program": "dft", "in_general": "The crystal is relaxed with density functional theory in a plane-wave PAW code, using PBE, a GGA functional, with spin. DFT starts from a learned potential's guess (PET-MAD or PET-OMat) where that lies near the starting structure, and from the starting structure too where the guess goes far. A few collinear magnetic orders are tried wherever a moment survives, and the relaxation keeps the starting symmetry unless such an order lowers it. All this is at 0 K, for perfectly ordered crystals, without zero-point energy, spin–orbit coupling, a Hubbard U or long-range dispersion forces."}, "values": {"volume_Å3_per_atom": 23.23, "density_g_per_cm3": 4.4, "formation_energy_eV_per_atom": -0.214, "band_gap_eV": 0.68, "least_direct_gap_eV": 0.68, "magnetic_order": "none"}, "structure": {"cell": {"a": 5.702, "c": 11.433}, "sites": [["Zn", "4a", 0, 0, 0], ["Sn", "4b", 0, 0, 0.5], ["P", "8d", 0.2278, 0.25, 0.125]], "relaxed_in": "PBE", "starting_structure": "a calculated one from the Materials Project", "before_relaxation": {"space_group": "I-42d", "cell": {"a": 5.648, "c": 11.324}, "sites": [["Zn", "4a", 0, 0, 0], ["Sn", "4b", 0, 0, 0.5], ["P", "8d", 0.2286, 0.25, 0.125]]}}, "notes_on_the_results": {"notes": ["Relaxed ZnSnP₂: space group I-42d, 8 atoms in the primitive cell, 23.23 Å³ per atom, 4.40 g/cm³", "Neighbours: Zn has 4 P at 2.40 Å [ZnP₄ tetrahedron]. Sn has 4 P at 2.55 Å [SnP₄ tetrahedron]. P has 2 Zn at 2.40 Å and 2 Sn at 2.55 Å.", "Formation energy: −0.214 eV per atom, from hcp Zn (space group P6_3/mmc), grey Sn (space group Fd-3m) and black P (space group Cmce; measured enthalpies start from red P or else from white P, which lies higher).", "Magnetism: no moments survive from a start with parallel spins.", "Band gap (PBE): 0.68 eV, direct, at Γ."]}, "run_times": {"this_calculation": ["PBE single point, 3 runs (8 atoms): from 5 s (200 k-points) to 10 s (256 k-points) on 4 vCPUs, summing to 23 s.", "PBE relaxation (8 atoms, 5×5×5 k-mesh, 5 steps): 17 s on 4 vCPUs (AMD EPYC).", "PBE single point with band energies, 2 runs (8 atoms, 147 k-points): 5 s (bands at 3 k-points) and 11 s (bands at 70 k-points) on 4 vCPUs (AMD EPYC).", "Together these used 3.7 vCPU-minutes."]}}